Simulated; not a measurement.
{"formula": "Y3Zn2Ga", "space_group": "P-3m1", "property": "relaxed structure and formation energy", "method": {"name": "r²SCAN", "program": "dft", "known_error": "On alloys and other crystals with few anions or none in our tests, it missed measured formation enthalpies by 0.05 eV per atom and volumes by 1.5% on average. Its competing phases and elements may have used any of our builds. Put on one zero, their energies agreed within 0.13 meV per atom in nine of ten, but about one magnetic run in fifty ended in another state."}, "notes": ["A learned potential took the relaxation's first steps, and DFT finished it. No distortion of lower symmetry was looked for, except any that an order of spins or orbitals brings, so the crystal may be unstable against one.", "The hull is built from a list of measured and predicted phases of these elements, in the same method. Most of those were relaxed by a learned potential and then loosely by DFT, which in a few left the potential's cell as it was.", "In our tests the cohesive energies of 22 transition metals missed by 0.4 eV per atom on average, and a compound carries its elements' errors in proportion.", "The states at the Fermi level are averaged over about 0.1 eV.", "A label such as Y1 counts that element's sites, in the structure's order.", "The formation energy is relative to hcp Y (ferromagnetic in r²SCAN, unlike the real metal; the moments lower that metal by about 40 meV per Y atom), hcp Zn and α-Ga.", "Our list of phases has no other structure of this formula, so none was compared."], "structure": {"cell": {"a": 5.043, "c": 6.189}, "sites": [["Y", "1a", 0, 0, 0], ["Y", "2d", "1/3", "2/3", 0.3349], ["Zn", "2d", "1/3", "2/3", 0.8481], ["Ga", "1b", 0, 0, 0.5]], "relaxed_in": "r²SCAN", "before_relaxation": {"source": "a calculated one from the Alexandria database", "space_group": "P-3m1", "cell": {"a": 5.058, "c": 6.219}, "sites": [["Y", "1a", 0, 0, 0], ["Y", "2d", "1/3", "2/3", 0.3344], ["Zn", "2d", "1/3", "2/3", 0.8462], ["Ga", "1b", 0, 0, 0.5]]}}, "values": {"formation_energy_eV_per_atom": -0.493, "energy_above_hull_meV_per_atom": 21, "cohesive_energy_eV_per_atom": 3.52, "band_gap_eV": 0.0, "states_at_fermi_level_per_eV_per_atom": 0.79, "unenhanced_sommerfeld_coefficient_mJ_per_K2_per_mol_of_atoms": 1.87, "density_g_per_cm3": 5.69, "volume_Å3_per_atom": 22.72, "magnetic_order": "none", "dimensions_of_bonding": 3, "is_polar": false, "nearest_neighbours_Å": {"Y–Zn": 3.01, "Y–Ga": 3.09}, "neighbours": {"Y1": "6 Zn at 3.06 Å, 2 Ga at 3.09 Å and 6 Y at 3.57 Å", "Y2": "5 Zn (1 at 3.01, 3 at 3.12 and 1 at 3.18 Å), 3 Ga at 3.09 Å and 6 Y (3 at 3.56 and 3 at 3.57 Å)", "Zn": "8 Y at 3.01 to 3.18 Å", "Ga": "8 Y at 3.09 Å [cube]"}, "shortest_distances_of_other_pairs_Å": {"Zn–Zn": 3.47, "Zn–Ga": 3.62}, "lowest_mixture_of_other_formulas": [{"formula": "Y3Ga2", "space_group": "I4/mcm", "share_of_atoms": 0.417, "formation_energy_eV_per_atom": -0.653, "structure_is_from": "the Materials Project"}, {"formula": "YZn", "space_group": "Pm-3m", "share_of_atoms": 0.333, "formation_energy_eV_per_atom": -0.385, "structure_is_from": "the Materials Project"}, {"formula": "YZn2", "space_group": "Imma", "share_of_atoms": 0.25, "formation_energy_eV_per_atom": -0.453, "structure_is_by_analogy": true}], "energy_above_that_mixture_meV_per_atom": 21}, "notes_on_the_results": {"notes": ["The relaxed crystal is itself among the listed phases, one from Alexandria.", "No lower state came from starting with parallel or opposed spins."]}, "run_times": {"relaxation_and_ground_state": ["The learned potential PET-MAD, first guess at the structure, which DFT may not use (6 atoms): 8 s on 4 vCPUs (AMD EPYC).", "r²SCAN single point, 14 runs: from 7 s (6 atoms, 288 k-points, light settings) to 22 s (6 atoms, 288 k-points, spin-polarised, light settings) on 4 vCPUs (Intel Xeon), summing to 3.5 min.", "r²SCAN single point, 2 runs (12 atoms, 144 k-points, spin-polarised, light settings): 8 to 11 s each on 16 vCPUs (Intel Xeon).", "r²SCAN relaxation (6 atoms, 288 k-points, 4 steps): 11 s on 4 vCPUs (Intel Xeon).", "r²SCAN single point with band energies (6 atoms, 448 k-points, bands at 195 k-points): 14 s on 4 vCPUs (Intel Xeon).", "Together these used 21 vCPU-minutes."]}}